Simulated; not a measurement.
{"formula": "SrMg2Ag9", "space_group": "R-3m", "property": "optical response and colour of a metal", "method": {"name": "r²SCAN", "program": "dft", "known_error": "In our tests on 21 metals, its reflectance near 633 nm missed the measured one by 4 percentage points in the median, but by 19 to 28 in copper, TiN and AuAl₂, and in an earlier test by 38 in VN."}, "notes": ["The spectrum is that of independent particles, without local fields or spin–orbit coupling. The free electrons' damping isn't calculated, but taken as 0.1 eV. The transitions between bands are smeared by 0.1 eV, and their lifetimes, which would smooth peaks and dips, are left out.", "A reflectance is a flat surface's at normal incidence, and the colour is that of its mirror reflection in daylight. They and ε are means over polarisations. The film is free-standing and has that mean ε, and the sunlight is AM1.5G. The sphere is far smaller than the wavelength, and a value for a range is a mean over photon energy.", "r²SCAN puts the filled d bands of Ag too high, so any transitions from them begin too low, in a true metal by some tenths of an eV.", "The lowest plasmon is taken as the first energy at which ε₁ rises through zero with an ε₂ under 2, or under 5 if that zero is sharp. The strongest peak of energy loss can lie far higher."], "values": {"unscreened_plasma_energy_of_free_electrons_eV": 5.59, "least_unscreened_plasma_energy_over_polarisations_eV": 5.03, "polarisation_of_plasmon_and_onset": "along c", "lowest_plasmon_eV": 6.33, "interband_onset_eV": null, "reflectance_percent": {"450 nm": 80, "550 nm": 85, "633 nm": 88, "650 nm": 88}, "permittivity_at_633_nm": {"ε1": -17, "ε2": 5.1}, "interband_ε2": {"0.5 eV": 116, "0.75 eV": 57, "1 eV": 39, "1.25 eV": 18, "1.5 eV": 11, "2 eV": 4.4, "3 eV": 1.9, "5 eV": 3.0}, "plasmonic_quality_−ε1/ε2_at_633_nm": 3.4, "colour_CIELAB": {"L*": 94, "a*": 0, "b*": 4, "C*": 4}, "sunlight_absorbed_by_an_opaque_piece_percent": 15, "daylight_through_a_10_nm_film_percent": 47, "width_of_hyperbolic_range_eV": 0.0, "absorption_of_a_small_sphere_in_water_um2_per_um3": {"400 to 700 nm": 34, "700 to 1350 nm": 1.6}, "mean_interband_ε2_from_800_to_2500_nm": 41}, "structure": {"cell": {"a": 5.594, "c": 27.064}, "sites": [["Sr", "3a", 0, 0, 0], ["Mg", "6c", 0, 0, 0.148], ["Ag", "3b", 0, 0, 0.5], ["Ag", "6c", 0, 0, 0.3337], ["Ag", "18h", 0.1642, 0.8358, 0.247]], "relaxed_in": "r²SCAN", "starting_structure": "a calculated one from the Alexandria database"}, "ground_state": {"method": "r²SCAN", "program": "dft", "energy_above_hull_meV_per_atom": 52, "magnetic_order": "none"}, "notes_on_the_results": {"notes": ["The free electrons' plasma energy is 5.59 eV (5.0 across c and 6.6 along c). The plasmon is given for light polarised along c, where the crystal conducts best. With the transitions between bands, the lowest plasmon lies at 6.33 eV, where that polarisation's ε₁ rises through zero and ε₂, with the free electrons' part, is 1.8. By axis, the lowest plasmons are: 7.15 eV across c and 6.33 eV along c.", "Up to 8 eV, the mean ε₂ of the transitions between bands has a local peak of 4.0 at 4.3 eV. For light polarised along c, the ε₂ of the transitions between bands is already over 1 at 0.3 eV, the lowest energy that is looked at, so no onset is given. A clear window, in which it stays under 1 just above the plasmon, is looked for only where the plasmon lies under 5 eV.", "At 633 nm, depending on the polarisation, it reflects 87% across c and 91% along c, a contrast of 4 points.", "Between 0.5 and 5 eV, a small sphere of it in water absorbs with its most prominent peak at 3.16 eV, where its cross-section for each volume is 173 μm² per μm³ and ε is −3.8 + 1.4i for the polarisation that absorbs most. The sphere's plasmon needs ε₁ near −3.5 and a small ε₂.", "From 6.34 eV to 7.15 eV, ε₁ is negative for one polarisation and positive for another. But to count as hyperbolic it has to be larger in size than ε₂ in both, and no such range is 0.05 eV wide. Within that stretch it comes nearest at 6.48 eV, where ε is −0.12 + 2.2i across c and 0.10 + 1.9i along c."]}, "run_times": {"this_property": ["r²SCAN single point with independent-particle optics (12 atoms, 256 k-points, 178 bands, k·p interpolation between the k-points): 3.8 min on 4 vCPUs (Intel Xeon)."]}}